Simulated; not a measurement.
{"series": "Ions by the loss of Cl from WCl4X, in the gas", "what_changes": "the ligand X", "about": "These values are gathered from the members' own records, and the series may have further members that aren't given here. A pair of members is compared in the methods that have both. The methods disagree on it if two put it in opposite orders, each by more than any stated margin, and it's otherwise too close to tell if one is within that margin. Signs are counted likewise. A percentage is null where the mean size is within the margin. Agreement between methods doesn't show that they're right.", "quantities": [{"quantity": "the threshold at 0 K of dissociative attachment, with the electron on what is lost, in eV", "methods_and_checks": ["A threshold is the least energy that an electron has to bring for the parts at rest, with no barrier or resonance calculated, and a negative one means that the step gives out energy. Single points in PySCF, in a triple-zeta basis with diffuse functions (quadruple zeta for CCSD(T)), on ωB97X-D3(BJ) structures, with a shared spin–orbit shift and, unless the value is vertical, zero-point energy. A member may never have been made. Each ion has the lowest form that any start reached. Other isomers weren't searched for, and may lie lower. Thresholds of attachment aren't checked against measurements."], "members": [{"member": "e⁻ + WHCl4 → WHCl3 + Cl⁻ (X = H)", "ωB97M-V": -0.78, "PBE0-D3(BJ)": -0.57, "r²SCAN-D4": -0.49, "B2GP-PLYP-D3(BJ)": -0.52, "CCSD(T)": -0.67}, {"member": "e⁻ + WFCl4 → WFCl3 + Cl⁻ (X = F)", "ωB97M-V": -0.63, "PBE0-D3(BJ)": -0.44, "r²SCAN-D4": -0.3, "B2GP-PLYP-D3(BJ)": -0.36, "CCSD(T)": -0.5}, {"member": "e⁻ + WCl5 → WCl4 + Cl⁻ (X = Cl)", "ωB97M-V": -0.94, "PBE0-D3(BJ)": -0.74, "r²SCAN-D4": -0.65, "B2GP-PLYP-D3(BJ)": -0.63, "CCSD(T)": -0.79}, {"member": "e⁻ + WCl4Br → WCl3Br + Cl⁻ (X = Br)", "ωB97M-V": -0.96, "PBE0-D3(BJ)": -0.75, "r²SCAN-D4": -0.67, "B2GP-PLYP-D3(BJ)": -0.64, "CCSD(T)": -0.81}, {"member": "e⁻ + WCl4(NH2) → WCl3(NH2) + Cl⁻ (X = NH2, amido)", "ωB97M-V": -0.34, "PBE0-D3(BJ)": -0.14, "r²SCAN-D4": -0.02, "B2GP-PLYP-D3(BJ)": -0.04, "CCSD(T)": -0.18}, {"member": "e⁻ + WCl4(OH) → WCl3(OH) + Cl⁻ (X = OH, hydroxo)", "ωB97M-V": -0.5, "PBE0-D3(BJ)": -0.31, "r²SCAN-D4": -0.18, "B2GP-PLYP-D3(BJ)": -0.22, "CCSD(T)": -0.36}], "agreement": {"margin": 0.05, "all methods": {"on_each_member's_sign": {"agree": 5, "disagree": 0, "too_close_to_tell": 1}, "on_each_pair's_order": {"agree": 14, "disagree": 0, "too_close_to_tell": 1}}, "PBE0-D3(BJ) against ωB97M-V": {"on_each_member's_sign": {"agree": 6, "disagree": 0}, "on_each_pair's_order": {"agree": 14, "disagree": 0, "too_close_to_tell": 1}, "mean_difference": 0.2, "mean_absolute_difference_as_percent_of_the_mean_size": 28.9, "mean_absolute_difference_in_changes_between_members_as_percent_of_their_mean_size": 3.5}, "r²SCAN-D4 against ωB97M-V": {"on_each_member's_sign": {"agree": 5, "disagree": 0, "too_close_to_tell": 1}, "on_each_pair's_order": {"agree": 14, "disagree": 0, "too_close_to_tell": 1}, "mean_difference": 0.307, "mean_absolute_difference_as_percent_of_the_mean_size": 44.3, "mean_absolute_difference_in_changes_between_members_as_percent_of_their_mean_size": 7.0}, "B2GP-PLYP-D3(BJ) against ωB97M-V": {"on_each_member's_sign": {"agree": 5, "disagree": 0, "too_close_to_tell": 1}, "on_each_pair's_order": {"agree": 14, "disagree": 0, "too_close_to_tell": 1}, "mean_difference": 0.29, "mean_absolute_difference_as_percent_of_the_mean_size": 41.9, "mean_absolute_difference_in_changes_between_members_as_percent_of_their_mean_size": 9.6}, "CCSD(T) against ωB97M-V": {"on_each_member's_sign": {"agree": 6, "disagree": 0}, "on_each_pair's_order": {"agree": 14, "disagree": 0, "too_close_to_tell": 1}, "mean_difference": 0.14, "mean_absolute_difference_as_percent_of_the_mean_size": 20.2, "mean_absolute_difference_in_changes_between_members_as_percent_of_their_mean_size": 7.0}}}, {"quantity": "the threshold at 0 K of dissociative ionisation, in eV", "methods_and_checks": ["A threshold is the least energy that an electron has to bring for the parts at rest, with no barrier or resonance calculated, and a negative one means that the step gives out energy. Single points in PySCF, in a triple-zeta basis with diffuse functions (quadruple zeta for CCSD(T)), on ωB97X-D3(BJ) structures, with a shared spin–orbit shift and, unless the value is vertical, zero-point energy. A member may never have been made. Each ion has the lowest form that any start reached. Other isomers weren't searched for, and may lie lower. The check that follows covers only the members that are marked as within it. On 16 measured thresholds of dissociative ionisation (of halomethanes, three hydrides and three carbonyls), ωB97M-V is off by a mean of 0.25 eV (2.1%), which passes the limit of 3% that was set beforehand, as do its trends."], "members": [{"member": "e⁻ + WHCl4 → WHCl3⁺ + Cl + 2 e⁻ (X = H)", "ωB97M-V": 11.13, "PBE0-D3(BJ)": 11.16, "r²SCAN-D4": 11.17, "B2GP-PLYP-D3(BJ)": 11.1, "CCSD(T)": 11.08}, {"member": "e⁻ + WFCl4 → WFCl3⁺ + Cl + 2 e⁻ (X = F)", "ωB97M-V": 11.27, "PBE0-D3(BJ)": 11.25, "r²SCAN-D4": 11.28, "B2GP-PLYP-D3(BJ)": 11.23, "CCSD(T)": 11.23}, {"member": "e⁻ + WCl5 → WCl4⁺ + Cl + 2 e⁻ (X = Cl)", "ωB97M-V": 10.9, "PBE0-D3(BJ)": 10.88, "r²SCAN-D4": 10.88, "B2GP-PLYP-D3(BJ)": 10.85, "CCSD(T)": 10.86}, {"member": "e⁻ + WCl4Br → WCl3Br⁺ + Cl + 2 e⁻ (X = Br)", "ωB97M-V": 10.81, "PBE0-D3(BJ)": 10.77, "r²SCAN-D4": 10.78, "B2GP-PLYP-D3(BJ)": 10.75, "CCSD(T)": 10.76}, {"member": "e⁻ + WCl4(NH2) → WCl3(NH2)⁺ + Cl + 2 e⁻ (X = NH2, amido)", "ωB97M-V": 10.72, "PBE0-D3(BJ)": 10.69, "r²SCAN-D4": 10.72, "B2GP-PLYP-D3(BJ)": 10.69, "CCSD(T)": 10.7}, {"member": "e⁻ + WCl4(OH) → WCl3(OH)⁺ + Cl + 2 e⁻ (X = OH, hydroxo)", "ωB97M-V": 10.87, "PBE0-D3(BJ)": 10.83, "r²SCAN-D4": 10.86, "B2GP-PLYP-D3(BJ)": 10.82, "CCSD(T)": 10.84}], "agreement": {"margin": 0.05, "all methods": {"on_each_member's_sign": {"agree": 6, "disagree": 0}, "on_each_pair's_order": {"agree": 14, "disagree": 0, "too_close_to_tell": 1}}, "PBE0-D3(BJ) against ωB97M-V": {"on_each_member's_sign": {"agree": 6, "disagree": 0}, "on_each_pair's_order": {"agree": 14, "disagree": 0, "too_close_to_tell": 1}, "mean_difference": -0.02, "mean_absolute_difference_as_percent_of_the_mean_size": 0.3, "mean_absolute_difference_in_changes_between_members_as_percent_of_their_mean_size": 11.2}, "r²SCAN-D4 against ωB97M-V": {"on_each_member's_sign": {"agree": 6, "disagree": 0}, "on_each_pair's_order": {"agree": 14, "disagree": 0, "too_close_to_tell": 1}, "mean_difference": -0.00167, "mean_absolute_difference_as_percent_of_the_mean_size": 0.2, "mean_absolute_difference_in_changes_between_members_as_percent_of_their_mean_size": 12.0}, "B2GP-PLYP-D3(BJ) against ωB97M-V": {"on_each_member's_sign": {"agree": 6, "disagree": 0}, "on_each_pair's_order": {"agree": 14, "disagree": 0, "too_close_to_tell": 1}, "mean_difference": -0.0433, "mean_absolute_difference_as_percent_of_the_mean_size": 0.4, "mean_absolute_difference_in_changes_between_members_as_percent_of_their_mean_size": 5.9}, "CCSD(T) against ωB97M-V": {"on_each_member's_sign": {"agree": 6, "disagree": 0}, "on_each_pair's_order": {"agree": 14, "disagree": 0, "too_close_to_tell": 1}, "mean_difference": -0.0383, "mean_absolute_difference_as_percent_of_the_mean_size": 0.4, "mean_absolute_difference_in_changes_between_members_as_percent_of_their_mean_size": 5.6}}}, {"quantity": "the threshold at 0 K of dissociative attachment, with the electron on what remains, in eV", "methods_and_checks": ["A threshold is the least energy that an electron has to bring for the parts at rest, with no barrier or resonance calculated, and a negative one means that the step gives out energy. Single points in PySCF, in a triple-zeta basis with diffuse functions (quadruple zeta for CCSD(T)), on ωB97X-D3(BJ) structures, with a shared spin–orbit shift and, unless the value is vertical, zero-point energy. A member may never have been made. Each ion has the lowest form that any start reached. Other isomers weren't searched for, and may lie lower. Thresholds of attachment aren't checked against measurements."], "members": [{"member": "e⁻ + WHCl4 → WHCl3⁻ + Cl (X = H)", "ωB97M-V": 0.87, "PBE0-D3(BJ)": 1.13, "r²SCAN-D4": 1.36, "B2GP-PLYP-D3(BJ)": 1.21, "CCSD(T)": 0.95}, {"member": "e⁻ + WFCl4 → WFCl3⁻ + Cl (X = F)", "ωB97M-V": 0.65, "PBE0-D3(BJ)": 0.89, "r²SCAN-D4": 1.18, "B2GP-PLYP-D3(BJ)": 0.98, "CCSD(T)": 0.68}, {"member": "e⁻ + WCl5 → WCl4⁻ + Cl (X = Cl)", "note": "CCSD(T) is unsure, since its triples move it by 0.61 eV for this value.", "ωB97M-V": 0.35, "PBE0-D3(BJ)": 0.66, "r²SCAN-D4": 0.96, "B2GP-PLYP-D3(BJ)": 0.78, "CCSD(T)": 0.47}, {"member": "e⁻ + WCl4Br → WCl3Br⁻ + Cl (X = Br)", "note": "CCSD(T) is unsure, since its triples move it by 0.62 eV for this value.", "ωB97M-V": 0.28, "PBE0-D3(BJ)": 0.61, "r²SCAN-D4": 0.91, "B2GP-PLYP-D3(BJ)": 0.75, "CCSD(T)": 0.42}, {"member": "e⁻ + WCl4(NH2) → WCl3(NH2)⁻ + Cl (X = NH2, amido)", "ωB97M-V": 1.24, "PBE0-D3(BJ)": 1.52, "r²SCAN-D4": 1.77, "B2GP-PLYP-D3(BJ)": 1.62, "CCSD(T)": 1.33}, {"member": "e⁻ + WCl4(OH) → WCl3(OH)⁻ + Cl (X = OH, hydroxo)", "ωB97M-V": 0.97, "PBE0-D3(BJ)": 1.21, "r²SCAN-D4": 1.48, "B2GP-PLYP-D3(BJ)": 1.31, "CCSD(T)": 1.02}], "agreement": {"margin": 0.05, "all methods": {"on_each_member's_sign": {"agree": 6, "disagree": 0}, "on_each_pair's_order": {"agree": 14, "disagree": 0, "too_close_to_tell": 1}}, "PBE0-D3(BJ) against ωB97M-V": {"on_each_member's_sign": {"agree": 6, "disagree": 0}, "on_each_pair's_order": {"agree": 14, "disagree": 0, "too_close_to_tell": 1}, "mean_difference": 0.277, "mean_absolute_difference_as_percent_of_the_mean_size": 38.1, "mean_absolute_difference_in_changes_between_members_as_percent_of_their_mean_size": 9.9}, "r²SCAN-D4 against ωB97M-V": {"on_each_member's_sign": {"agree": 6, "disagree": 0}, "on_each_pair's_order": {"agree": 14, "disagree": 0, "too_close_to_tell": 1}, "mean_difference": 0.55, "mean_absolute_difference_as_percent_of_the_mean_size": 75.7, "mean_absolute_difference_in_changes_between_members_as_percent_of_their_mean_size": 14.5}, "B2GP-PLYP-D3(BJ) against ωB97M-V": {"on_each_member's_sign": {"agree": 6, "disagree": 0}, "on_each_pair's_order": {"agree": 14, "disagree": 0, "too_close_to_tell": 1}, "mean_difference": 0.382, "mean_absolute_difference_as_percent_of_the_mean_size": 52.5, "mean_absolute_difference_in_changes_between_members_as_percent_of_their_mean_size": 14.7}, "CCSD(T) against ωB97M-V": {"on_each_member's_sign": {"agree": 6, "disagree": 0}, "on_each_pair's_order": {"agree": 14, "disagree": 0, "too_close_to_tell": 1}, "mean_difference": 0.085, "mean_absolute_difference_as_percent_of_the_mean_size": 11.7, "mean_absolute_difference_in_changes_between_members_as_percent_of_their_mean_size": 11.2}}}]}